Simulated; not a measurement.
{"formula": "Sr2Bi4Sb", "space_group": "Fmmm", "property": "relaxed structure and formation energy", "method": {"name": "r²SCAN+rVV10", "program": "dft"}, "notes": ["A learned potential took the relaxation's first steps, and DFT finished it. No distortion of lower symmetry was looked for, except any that an order of spins or orbitals brings, so the crystal may be unstable against one.", "The values with spin–orbit coupling rest on a further run, with no atom moved. All the others leave it out.", "The hull is built from a list of measured and predicted phases of these elements, in the same method. Most of those were relaxed by a learned potential and then loosely by DFT, which in a few left the potential's cell as it was.", "Without spin–orbit coupling, which lowers free atoms of Tl, Pb, Bi and Po, the cohesive energy is too high.", "The states at the Fermi level are averaged over about 0.1 eV.", "A label such as Bi1 counts that element's sites, in the structure's order.", "Our list of phases has no other structure of this formula, so none was compared."], "values": {"formation_energy_eV_per_atom": -0.537, "energy_above_hull_meV_per_atom": 109, "cohesive_energy_eV_per_atom": 2.95, "band_gap_eV": 0.0, "states_at_fermi_level_per_eV_per_atom": 0.52, "unenhanced_sommerfeld_coefficient_mJ_per_K2_per_mol_of_atoms": 1.23, "density_g_per_cm3": 7.92, "volume_Å3_per_atom": 33.92, "magnetic_order": "none", "formation_energy_with_spin_orbit_eV_per_atom": -0.544, "band_gap_with_spin_orbit_eV": 0.0, "states_at_fermi_level_with_spin_orbit_per_eV_per_atom": 0.49, "dimensions_of_bonding": 3, "is_polar": false, "nearest_neighbours_Å": {"Bi–Bi": 3.39, "Sr–Sb": 3.39}, "neighbours": {"Sr": "2 Sb at 3.39 Å and 8 Bi (4 at 3.51 and 4 at 3.53 Å)", "Bi1": "4 Bi at 3.39 Å, 4 Sr at 3.51 Å and 2 Sb at 3.53 Å", "Bi2": "4 Bi at 3.39 Å, 2 Sb at 3.51 Å and 4 Sr at 3.53 Å", "Sb": "4 Sr at 3.39 Å and 8 Bi (4 at 3.51 and 4 at 3.53 Å) [cuboctahedron]"}, "lowest_mixture_of_other_formulas": [{"formula": "SrBi2", "space_group": "P2_1/m", "share_of_atoms": 0.571, "formation_energy_eV_per_atom": -0.726, "structure_is_by_analogy": true}, {"formula": "Sr2Sb3", "space_group": "P2_1/c", "share_of_atoms": 0.238, "formation_energy_eV_per_atom": -0.97, "structure_is_from": "the Materials Project"}, {"formula": "Bi", "share_of_atoms": 0.191}], "energy_above_that_mixture_meV_per_atom": 109}, "structure": {"cell": {"a": 9.545, "b": 9.647, "c": 10.314}, "sites": [["Sr", "8e", 0.25, 0.25, 0], ["Bi", "8c", 0, 0.25, 0.25], ["Bi", "8d", 0.25, 0, 0.25], ["Sb", "4a", 0, 0, 0]], "relaxed_in": "r²SCAN+rVV10", "before_relaxation": {"source": "a calculated one from the Alexandria database", "space_group": "Fmmm", "cell": {"a": 9.627, "b": 9.715, "c": 10.502}, "sites": [["Sr", "8e", 0.25, 0.25, 0], ["Bi", "8c", 0, 0.25, 0.25], ["Bi", "8d", 0.25, 0, 0.25], ["Sb", "4a", 0, 0, 0]]}}, "notes_on_the_results": {"notes": ["The formation energy is relative to fcc Sr (ferromagnetic in r²SCAN+rVV10, unlike the real metal; the moments lower that metal by about 8 meV per Sr atom), rhombohedral Bi and rhombohedral Sb.", "No moments survive from a start with parallel spins."], "on_the_method": {"known_error": "On compounds with a large volume per atom in our tests, it missed measured formation enthalpies by 0.06 eV per atom and volumes by 1.7% on average. Its competing phases and elements may have used any of our builds. Put on one zero, their energies agreed within 0.13 meV per atom in nine of ten, but about one magnetic run in fifty ended in another state."}}, "run_times": {"relaxation_and_ground_state": ["The learned potential PET-MAD, first guess at the structure, which DFT may not use (7 atoms): 13 s on 4 vCPUs (AMD EPYC).", "r²SCAN+rVV10 single point, 3 runs (7 atoms): from 8 s (5×5×5 k-mesh, light settings) to 20 s (4×4×4 k-mesh, spin-polarised) on 4 vCPUs (AMD EPYC), summing to 43 s.", "r²SCAN+rVV10 relaxation, 2 runs (7 atoms): 11 s (6×6×6 k-mesh, 6 steps) and 15 s (384 k-points, 5 steps) on 16 vCPUs (AMD EPYC).", "r²SCAN+rVV10 single point with band energies (7 atoms, 6×6×6 k-mesh, bands at 171 k-points): 10 s on 16 vCPUs (AMD EPYC).", "r²SCAN+rVV10 single point with density of states (7 atoms, 75 k-points, 600-point k-mesh for the density of states): 8 s on 16 vCPUs (AMD EPYC).", "r²SCAN+rVV10+SOC single point with density of states (7 atoms, 75 k-points, 600-point k-mesh for the density of states): 24 s on 16 vCPUs (AMD EPYC).", "Together these used 22 vCPU-minutes."]}}